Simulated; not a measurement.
{"series": "dissociative adsorption, as the site's atoms change (reaction: SiH₃Cl(g) → SiH₂Cl* + H*; crystal: Ge; face: (001)-2×1; cover of the other sites: none; site: the two atoms of one dimer)", "what_changes": "the site's atoms", "about": "These values are gathered from the members' own records, and the series may have further members that aren't given here. A pair of members is compared in the methods that have both. The methods disagree on it if two put it in opposite orders, each by more than any stated margin, and it's otherwise too close to tell if one is within that margin. Signs are counted likewise. A percentage is null where the mean size is within the margin. Agreement between methods doesn't show that they're right.", "quantities": [{"quantity": "the adsorption energy, in eV", "methods_and_checks": ["Plane-wave PAW DFT on slabs in the DFT code, with no zero-point terms. A learned potential proposed the structures, r²SCAN+rVV10 converged them, and any other method is a single point on those. This sort of step missed our check against measurements. Against 3 measured activation energies of hydrides' and HCl's sticking on Si(001) and Ge(001), with zero-point terms added and the lowest of our mechanisms for each, r²SCAN+rVV10 was off by 0.33 eV on average (98% of their mean size), and too low in each. On the same structures the error was 0.26 eV (77%) in HSE06-D3(BJ), 0.21 eV (62%) in rev-vdW-DF2, 0.19 eV (57%) in RPBE. An apparent activation energy of sticking is only a rough measure of the saddle's energy from the gas. RPBE has no dispersion term, so can put a state that dispersion binds, as it does a large adsorbed molecule, far too high. The methods' agreement is therefore also counted without it."], "members": [{"member": "at the two atoms of one dimer (bare Ge and bare Ge)", "r²SCAN+rVV10": -0.37, "HSE06-D3(BJ)": -0.46, "rev-vdW-DF2": -0.29, "RPBE": 0.07}, {"member": "at the two atoms of one dimer (bare Ge and bare Sn)", "note": "Its own record lists a doubt. Its reaction energy is for the product in which SiH₂Cl goes to the Sn atom and H to the Ge atom, and its other values are for a path on which SiH₂Cl goes to the Ge atom and H to the Sn atom.", "r²SCAN+rVV10": -0.41, "HSE06-D3(BJ)": -0.51, "rev-vdW-DF2": -0.35, "RPBE": 0.12}], "agreement": {"margin": 0.03, "all methods but RPBE": {"on_each_member's_sign": {"agree": 2, "disagree": 0}, "on_each_pair's_order": {"agree": 1, "disagree": 0}}, "all methods": {"on_each_member's_sign": {"agree": 0, "disagree": 2}, "on_each_pair's_order": {"agree": 0, "disagree": 1}}, "HSE06-D3(BJ) against r²SCAN+rVV10": {"on_each_member's_sign": {"agree": 2, "disagree": 0}, "on_each_pair's_order": {"agree": 1, "disagree": 0}, "mean_difference": -0.095, "mean_absolute_difference_as_percent_of_the_mean_size": 24.4, "mean_absolute_difference_in_changes_between_members_as_percent_of_their_mean_size": 25.0}, "rev-vdW-DF2 against r²SCAN+rVV10": {"on_each_member's_sign": {"agree": 2, "disagree": 0}, "on_each_pair's_order": {"agree": 1, "disagree": 0}, "mean_difference": 0.07, "mean_absolute_difference_as_percent_of_the_mean_size": 17.9, "mean_absolute_difference_in_changes_between_members_as_percent_of_their_mean_size": 50.0}, "RPBE against r²SCAN+rVV10": {"on_each_member's_sign": {"agree": 0, "disagree": 2}, "on_each_pair's_order": {"agree": 0, "disagree": 1}, "mean_difference": 0.485, "mean_absolute_difference_as_percent_of_the_mean_size": 124.4, "mean_absolute_difference_in_changes_between_members_as_percent_of_their_mean_size": 225.0}}}, {"quantity": "the reaction energy, in eV", "methods_and_checks": ["Plane-wave PAW DFT on slabs in the DFT code, with no zero-point terms. A learned potential proposed the structures, r²SCAN+rVV10 converged them, and any other method is a single point on those. This sort of step missed our check against measurements. Against 3 measured activation energies of hydrides' and HCl's sticking on Si(001) and Ge(001), with zero-point terms added and the lowest of our mechanisms for each, r²SCAN+rVV10 was off by 0.33 eV on average (98% of their mean size), and too low in each. On the same structures the error was 0.26 eV (77%) in HSE06-D3(BJ), 0.21 eV (62%) in rev-vdW-DF2, 0.19 eV (57%) in RPBE. An apparent activation energy of sticking is only a rough measure of the saddle's energy from the gas. RPBE has no dispersion term, so can put a state that dispersion binds, as it does a large adsorbed molecule, far too high. The methods' agreement is therefore also counted without it."], "members": [{"member": "at the two atoms of one dimer (bare Ge and bare Ge)", "r²SCAN+rVV10": -1.64, "HSE06-D3(BJ)": -1.73, "rev-vdW-DF2": -1.27, "RPBE": -0.81}, {"member": "at the two atoms of one dimer (bare Ge and bare Sn)", "note": "Its own record lists a doubt. Its reaction energy is for the product in which SiH₂Cl goes to the Sn atom and H to the Ge atom, and its other values are for a path on which SiH₂Cl goes to the Ge atom and H to the Sn atom.", "r²SCAN+rVV10": -1.28, "HSE06-D3(BJ)": -1.38, "rev-vdW-DF2": -0.92, "RPBE": -0.47}], "agreement": {"margin": 0.03, "all methods but RPBE": {"on_each_member's_sign": {"agree": 2, "disagree": 0}, "on_each_pair's_order": {"agree": 1, "disagree": 0}}, "all methods": {"on_each_member's_sign": {"agree": 2, "disagree": 0}, "on_each_pair's_order": {"agree": 1, "disagree": 0}}, "HSE06-D3(BJ) against r²SCAN+rVV10": {"on_each_member's_sign": {"agree": 2, "disagree": 0}, "on_each_pair's_order": {"agree": 1, "disagree": 0}, "mean_difference": -0.095, "mean_absolute_difference_as_percent_of_the_mean_size": 6.5, "mean_absolute_difference_in_changes_between_members_as_percent_of_their_mean_size": 2.8}, "rev-vdW-DF2 against r²SCAN+rVV10": {"on_each_member's_sign": {"agree": 2, "disagree": 0}, "on_each_pair's_order": {"agree": 1, "disagree": 0}, "mean_difference": 0.365, "mean_absolute_difference_as_percent_of_the_mean_size": 25.0, "mean_absolute_difference_in_changes_between_members_as_percent_of_their_mean_size": 2.8}, "RPBE against r²SCAN+rVV10": {"on_each_member's_sign": {"agree": 2, "disagree": 0}, "on_each_pair's_order": {"agree": 1, "disagree": 0}, "mean_difference": 0.82, "mean_absolute_difference_as_percent_of_the_mean_size": 56.2, "mean_absolute_difference_in_changes_between_members_as_percent_of_their_mean_size": 5.6}}}]}